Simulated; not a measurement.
{"formula": "Ca7Rh20B14", "space_group": "Fmmm", "property": "Bader charges", "method": {"name": "r²SCAN, with Bader's analysis of the density", "program": "our DFT code", "known_error": "In our tests on over 100 crystals, our DFT code's and VASP's mean charges of an element differed by 0.01 e in the median, and by about 0.3 e at most, in perchlorates, where our DFT code's match a calculation with all the electrons."}, "notes": ["Sites are numbered by element in the order of the structure's list, and are given only where an element's atoms differ by 0.05 e or more.", "A Bader charge is not an oxidation state: in a salt it's usually smaller, and in an alloy it also counts how the atoms share the space.", "Our own script averages the atoms' charges, and gives any maximum of the density on a bond between two like atoms of a non-metal or metalloid to those atoms.", "Electrons between the atoms, as in an electride, count as an atom's unless the density has a maximum there."], "values": {"mean_charges_e": {"Ca": 1.39, "Rh": -0.44, "B": -0.07}, "charges_of_unlike_sites_e": {"Rh1": -0.58, "Rh2": -0.52, "Rh3": -0.42, "Rh4": -0.42, "Rh5": -0.42, "Rh6": -0.41, "Rh7": -0.4}, "mean_basin_volumes_Å3": {"Ca": 12.5, "Rh": 17.0, "B": 8.0}}, "structure": {"cell": {"a": 5.535, "b": 9.668, "c": 40.33}, "sites": [["Ca", "4a", 0, 0, 0], ["Ca", "8i", 0, 0, 0.073], ["Ca", "8i", 0, 0, 0.1465], ["Ca", "8i", 0, 0, 0.222], ["Rh", "8f", 0.25, 0.25, 0.25], ["Rh", "8i", 0, 0, 0.3193], ["Rh", "8i", 0, 0, 0.3919], ["Rh", "8i", 0, 0, 0.464], ["Rh", "16j", 0.25, 0.25, 0.0361], ["Rh", "16j", 0.25, 0.25, 0.1083], ["Rh", "16j", 0.25, 0.25, 0.1803], ["B", "8h", 0, 0.3337, 0], ["B", "16m", 0, 0.1609, 0.2834], ["B", "16m", 0, 0.1666, 0.3556], ["B", "16m", 0, 0.166, 0.4278]], "relaxed_in": "r²SCAN", "starting_structure": "a measured one from the Crystallography Open Database"}, "ground_state": {"method": "r²SCAN", "program": "our DFT code", "energy_above_hull_meV_per_atom": 0, "magnetic_order": "none"}, "run_times": {"this_property": ["Our DFT code, r²SCAN single point with Bader charges (41 atoms, 225 k-points): 67 s on 16 vCPUs (AMD EPYC)."]}}